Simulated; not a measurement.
{"formula": "NbPtAuZn", "space_group": "P4mm", "property": "optical response and colour of a metal", "method": {"name": "r²SCAN", "program": "dft", "known_error": "In our tests on 21 metals, its reflectance near 633 nm missed the measured one by 4 percentage points in the median, but by 19 to 28 in copper, TiN and AuAl₂, and in an earlier test by 38 in VN."}, "notes": ["The spectrum is that of independent particles, without local fields or spin–orbit coupling. The free electrons' damping isn't calculated, but taken as 0.1 eV. The transitions between bands are smeared by 0.1 eV, and their lifetimes, which would smooth peaks and dips, are left out.", "A reflectance is a flat surface's at normal incidence, and the colour is that of its mirror reflection in daylight. They and ε are means over polarisations. The film is free-standing and has that mean ε, and the sunlight is AM1.5G. The sphere is far smaller than the wavelength, and a value for a range is a mean over photon energy. The dip is the lowest clear local minimum from 390 to 750 nm, and its place is only rough.", "r²SCAN puts the filled d bands of Au too high, so any transitions from them begin too low, in a true metal by some tenths of an eV.", "The lowest plasmon is taken as the first energy at which ε₁ rises through zero with an ε₂ under 2, or under 5 if that zero is sharp. The strongest peak of energy loss can lie far higher. Over 8 eV ε₁ often grazes zero, so the plasmon can be many eV wide, and another zero could have counted. Its energy hasn't been tested against measurement."], "values": {"unscreened_plasma_energy_of_free_electrons_eV": 5.64, "least_unscreened_plasma_energy_over_polarisations_eV": 4.42, "polarisation_of_plasmon_and_onset": "across c", "lowest_plasmon_eV": 12.25, "interband_onset_eV": null, "reflectance_percent": {"450 nm": 45, "550 nm": 54, "633 nm": 60, "650 nm": 61}, "permittivity_at_633_nm": {"ε1": -6.8, "ε2": 18}, "dip_in_reflectance": {"wavelength_nm": 460, "reflectance_percent": 45}, "interband_ε2": {"0.5 eV": 68, "0.75 eV": 47, "1 eV": 35, "1.25 eV": 31, "1.5 eV": 26, "2 eV": 17, "3 eV": 14, "5 eV": 11}, "plasmonic_quality_−ε1/ε2_at_633_nm": 0.38, "colour_CIELAB": {"L*": 79, "a*": 1, "b*": 10, "C*": 10}, "sunlight_absorbed_by_an_opaque_piece_percent": 36, "daylight_through_a_10_nm_film_percent": 28, "width_of_hyperbolic_range_eV": 0.0, "absorption_of_a_small_sphere_in_water_um2_per_um3": {"400 to 700 nm": 17, "700 to 1350 nm": 4.5}, "mean_interband_ε2_from_800_to_2500_nm": 38}, "structure": {"cell": {"a": 2.878, "c": 7.645}, "sites": [["Nb", "1a", 0, 0, 0], ["Pt", "1b", 0.5, 0.5, 0.254], ["Au", "1b", 0.5, 0.5, 0.7258], ["Zn", "1a", 0, 0, 0.4808]], "relaxed_in": "r²SCAN", "starting_structure": "a calculated one from the Alexandria database"}, "ground_state": {"method": "r²SCAN", "program": "dft", "energy_above_hull_meV_per_atom": 31, "magnetic_order": "none"}, "notes_on_the_results": {"notes": ["The free electrons' plasma energy is 5.64 eV (6.2 across c and 4.4 along c). The plasmon is given for light polarised across c, where the crystal conducts best. That polarisation's ε₁ first rises through zero at 2.54 eV, but with an ε₂ of 12 that is too damped to count as a plasmon. The lowest zero that is sharp, or has little loss, is the plasmon at 12.25 eV.", "Up to 8 eV, the mean ε₂ of the transitions between bands has a local peak of 15 at 3.3 eV. For light polarised across c, the ε₂ of the transitions between bands is already over 1 at 0.3 eV, the lowest energy that is looked at, so no onset is given. A clear window, in which it stays under 1 just above the plasmon, is looked for only where the plasmon lies under 5 eV.", "The absorption of a small sphere of it in water has no strong, clear peak between 0.5 and 5 eV, but rises to 49 μm² per μm³ by 5 eV. The sphere's plasmon needs ε₁ near −3.5 and a small ε₂.", "From 3.60 eV to 4.32 eV, ε₁ is negative for one polarisation and positive for another, and that is the widest of several such stretches. But to count as hyperbolic it has to be larger in size than ε₂ in both, and no such range is 0.05 eV wide. Within that stretch it comes nearest at 4.28 eV, where ε is 0.66 + 12i across c and −0.55 + 8.1i along c."]}, "run_times": {"this_property": ["r²SCAN single point with independent-particle optics (4 atoms, 968 k-points, 484-point k-mesh for the optics, 62 bands, k·p interpolation between the k-points): 39 s on 4 vCPUs (AMD EPYC)."]}}